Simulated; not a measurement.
{"series": "Ions by the loss of H from TaHClₙ, in the gas", "what_changes": "the number of Cl ligands, n", "about": "These values are gathered from the members' own records, and the series may have further members that aren't given here. A pair of members is compared in the methods that have both. The methods disagree on it if two put it in opposite orders, each by more than any stated margin, and it's otherwise too close to tell if one is within that margin. Signs are counted likewise. A percentage is null where the mean size is within the margin. Agreement between methods doesn't show that they're right.", "quantities": [{"quantity": "the threshold at 0 K of dissociative attachment, with the electron on what is lost, in eV", "methods_and_checks": ["A threshold is the least energy that an electron has to bring for the parts at rest, with no barrier or resonance calculated, and a negative one means that the step gives out energy. Single points in PySCF, in a triple-zeta basis with diffuse functions (quadruple zeta for CCSD(T)), on ωB97X-D3(BJ) structures, with a shared spin–orbit shift and, unless the value is vertical, zero-point energy. A member may never have been made. Each ion has the lowest form that any start reached. Other isomers weren't searched for, and may lie lower. Thresholds of attachment aren't checked against measurements."], "members": [{"member": "e⁻ + TaH → Ta + H⁻", "note": "The methods disagree on the spin of TaH: the quintet is lower in PBE0-D3(BJ) and r²SCAN-D4, by up to 0.21 eV. The relaxed TaH is taken as the triplet in every method. One determinant may give only part of the spin–orbit lowering of the free Ta, so thresholds that produce it may be too high.", "ωB97M-V": 1.57, "PBE0-D3(BJ)": 1.73, "r²SCAN-D4": 1.94, "B2GP-PLYP-D3(BJ)": 1.77, "CCSD(T)": 1.63}, {"member": "e⁻ + TaHCl → TaCl + H⁻", "note": "The methods disagree on the spin of TaCl: the quintet is lower in PBE0-D3(BJ) and r²SCAN-D4, by up to 0.22 eV. The relaxed TaCl is taken as the triplet in every method. The spin–orbit shift, which is only rough for a transition metal's ions, is 0.36 eV for this value. Its own record has more doubts.", "ωB97M-V": 2.01, "PBE0-D3(BJ)": 2.43, "r²SCAN-D4": 2.48, "B2GP-PLYP-D3(BJ)": 2.33, "CCSD(T)": 2.06}, {"member": "e⁻ + TaHCl2 → TaCl2 + H⁻", "note": "The methods disagree on the spin of TaCl2: the doublet is lower in ωB97M-V, by up to 0.03 eV. The relaxed TaCl2 is taken as the quartet in every method.", "ωB97M-V": 2.39, "PBE0-D3(BJ)": 2.39, "r²SCAN-D4": 2.37, "B2GP-PLYP-D3(BJ)": 2.5, "CCSD(T)": 2.33}, {"member": "e⁻ + TaHCl3 → TaCl3 + H⁻", "note": "The methods disagree on the spin of TaCl3: the triplet is lower in PBE0-D3(BJ), by up to 0.03 eV. The relaxed TaCl3 is taken as the singlet in every method. In ωB97M-V, TaCl3 is a mixture of spins (⟨S²⟩ is 0.43, against 0.00 for a pure singlet), and no energy is corrected for that.", "ωB97M-V": 2.02, "PBE0-D3(BJ)": 2.21, "r²SCAN-D4": 2.13, "B2GP-PLYP-D3(BJ)": 2.27, "CCSD(T)": 2.07}, {"member": "e⁻ + TaHCl4 → TaCl4 + H⁻", "ωB97M-V": 1.63, "PBE0-D3(BJ)": 1.8, "r²SCAN-D4": 1.81, "B2GP-PLYP-D3(BJ)": 1.94, "CCSD(T)": 1.76}], "agreement": {"margin": 0.05, "all methods": {"on_each_member's_sign": {"agree": 5, "disagree": 0}, "on_each_pair's_order": {"agree": 7, "disagree": 2, "too_close_to_tell": 1}}, "PBE0-D3(BJ) against ωB97M-V": {"on_each_member's_sign": {"agree": 5, "disagree": 0}, "on_each_pair's_order": {"agree": 8, "disagree": 0, "too_close_to_tell": 2}, "mean_difference": 0.188, "mean_absolute_difference_as_percent_of_the_mean_size": 9.8, "mean_absolute_difference_in_changes_between_members_as_percent_of_their_mean_size": 42.9}, "r²SCAN-D4 against ωB97M-V": {"on_each_member's_sign": {"agree": 5, "disagree": 0}, "on_each_pair's_order": {"agree": 7, "disagree": 2, "too_close_to_tell": 1}, "mean_difference": 0.222, "mean_absolute_difference_as_percent_of_the_mean_size": 12.0, "mean_absolute_difference_in_changes_between_members_as_percent_of_their_mean_size": 61.1}, "B2GP-PLYP-D3(BJ) against ωB97M-V": {"on_each_member's_sign": {"agree": 5, "disagree": 0}, "on_each_pair's_order": {"agree": 9, "disagree": 0, "too_close_to_tell": 1}, "mean_difference": 0.238, "mean_absolute_difference_as_percent_of_the_mean_size": 12.4, "mean_absolute_difference_in_changes_between_members_as_percent_of_their_mean_size": 26.1}, "CCSD(T) against ωB97M-V": {"on_each_member's_sign": {"agree": 5, "disagree": 0}, "on_each_pair's_order": {"agree": 9, "disagree": 0, "too_close_to_tell": 1}, "mean_difference": 0.046, "mean_absolute_difference_as_percent_of_the_mean_size": 3.6, "mean_absolute_difference_in_changes_between_members_as_percent_of_their_mean_size": 19.2}}}, {"quantity": "the threshold at 0 K of dissociative ionisation, in eV", "methods_and_checks": ["A threshold is the least energy that an electron has to bring for the parts at rest, with no barrier or resonance calculated, and a negative one means that the step gives out energy. Single points in PySCF, in a triple-zeta basis with diffuse functions (quadruple zeta for CCSD(T)), on ωB97X-D3(BJ) structures, with a shared spin–orbit shift and, unless the value is vertical, zero-point energy. A member may never have been made. Each ion has the lowest form that any start reached. Other isomers weren't searched for, and may lie lower. The check that follows covers only the members that are marked as within it. On 16 measured thresholds of dissociative ionisation (of halomethanes, three hydrides and three carbonyls), ωB97M-V is off by a mean of 0.25 eV (2.1%), which passes the limit of 3% that was set beforehand, as do its trends."], "members": [{"member": "e⁻ + TaH → Ta⁺ + H + 2 e⁻", "note": "The methods disagree on the spin of TaH: the quintet is lower in PBE0-D3(BJ) and r²SCAN-D4, by up to 0.21 eV. The relaxed TaH is taken as the triplet in every method. The spin–orbit shift, which is only rough for a transition metal's ions, is 0.16 eV for this value. Its own record has more doubts.", "ωB97M-V": 10.05, "PBE0-D3(BJ)": 9.71, "r²SCAN-D4": 9.87, "B2GP-PLYP-D3(BJ)": 9.89, "CCSD(T)": 9.99}, {"member": "e⁻ + TaHCl → TaCl⁺ + H + 2 e⁻", "note": "The doublet of TaHCl lies too close to its quartet to be sure of its spin.", "ωB97M-V": 10.38, "PBE0-D3(BJ)": 10.28, "r²SCAN-D4": 10.32, "B2GP-PLYP-D3(BJ)": 10.25, "CCSD(T)": 10.34}, {"member": "e⁻ + TaHCl2 → TaCl2⁺ + H + 2 e⁻", "ωB97M-V": 10.87, "PBE0-D3(BJ)": 10.73, "r²SCAN-D4": 10.74, "B2GP-PLYP-D3(BJ)": 10.72, "CCSD(T)": 10.87}, {"member": "e⁻ + TaHCl3 → TaCl3⁺ + H + 2 e⁻", "ωB97M-V": 10.48, "PBE0-D3(BJ)": 10.31, "r²SCAN-D4": 10.29, "B2GP-PLYP-D3(BJ)": 10.28, "CCSD(T)": 10.38}, {"member": "e⁻ + TaHCl4 → TaCl4⁺ + H + 2 e⁻", "ωB97M-V": 9.65, "PBE0-D3(BJ)": 9.52, "r²SCAN-D4": 9.51, "B2GP-PLYP-D3(BJ)": 9.47, "CCSD(T)": 9.62}], "agreement": {"margin": 0.05, "all methods": {"on_each_member's_sign": {"agree": 5, "disagree": 0}, "on_each_pair's_order": {"agree": 9, "disagree": 0, "too_close_to_tell": 1}}, "PBE0-D3(BJ) against ωB97M-V": {"on_each_member's_sign": {"agree": 5, "disagree": 0}, "on_each_pair's_order": {"agree": 9, "disagree": 0, "too_close_to_tell": 1}, "mean_difference": -0.176, "mean_absolute_difference_as_percent_of_the_mean_size": 1.7, "mean_absolute_difference_in_changes_between_members_as_percent_of_their_mean_size": 18.1}, "r²SCAN-D4 against ωB97M-V": {"on_each_member's_sign": {"agree": 5, "disagree": 0}, "on_each_pair's_order": {"agree": 9, "disagree": 0, "too_close_to_tell": 1}, "mean_difference": -0.14, "mean_absolute_difference_as_percent_of_the_mean_size": 1.4, "mean_absolute_difference_in_changes_between_members_as_percent_of_their_mean_size": 10.8}, "B2GP-PLYP-D3(BJ) against ωB97M-V": {"on_each_member's_sign": {"agree": 5, "disagree": 0}, "on_each_pair's_order": {"agree": 9, "disagree": 0, "too_close_to_tell": 1}, "mean_difference": -0.164, "mean_absolute_difference_as_percent_of_the_mean_size": 1.6, "mean_absolute_difference_in_changes_between_members_as_percent_of_their_mean_size": 5.9}, "CCSD(T) against ωB97M-V": {"on_each_member's_sign": {"agree": 5, "disagree": 0}, "on_each_pair's_order": {"agree": 9, "disagree": 0, "too_close_to_tell": 1}, "mean_difference": -0.046, "mean_absolute_difference_as_percent_of_the_mean_size": 0.4, "mean_absolute_difference_in_changes_between_members_as_percent_of_their_mean_size": 8.0}}}, {"quantity": "the threshold at 0 K of dissociative attachment, with the electron on what remains, in eV", "methods_and_checks": ["A threshold is the least energy that an electron has to bring for the parts at rest, with no barrier or resonance calculated, and a negative one means that the step gives out energy. Single points in PySCF, in a triple-zeta basis with diffuse functions (quadruple zeta for CCSD(T)), on ωB97X-D3(BJ) structures, with a shared spin–orbit shift and, unless the value is vertical, zero-point energy. A member may never have been made. Each ion has the lowest form that any start reached. Other isomers weren't searched for, and may lie lower. Thresholds of attachment aren't checked against measurements."], "members": [{"member": "e⁻ + TaH → Ta⁻ + H", "note": "The methods disagree on the spin of TaH: the quintet is lower in PBE0-D3(BJ) and r²SCAN-D4, by up to 0.21 eV. The relaxed TaH is taken as the triplet in every method. The spin–orbit shift, which is only rough for a transition metal's ions, is 0.26 eV for this value. Its own record has more doubts.", "ωB97M-V": 2.55, "PBE0-D3(BJ)": 2.18, "r²SCAN-D4": 2.39, "B2GP-PLYP-D3(BJ)": 2.48, "CCSD(T)": 2.38}, {"member": "e⁻ + TaHCl → TaCl⁻ + H", "note": "The spin–orbit shift, which is only rough for a transition metal's ions, is 0.33 eV for this value. The doublet of TaHCl lies too close to its quartet to be sure of its spin.", "ωB97M-V": 1.64, "PBE0-D3(BJ)": 1.79, "r²SCAN-D4": 1.9, "B2GP-PLYP-D3(BJ)": 1.67, "CCSD(T)": 1.64}, {"member": "e⁻ + TaHCl2 → TaCl2⁻ + H", "note": "The methods disagree on the spin of TaCl2⁻: the singlet is lower in r²SCAN-D4, by up to 0.10 eV. The relaxed TaCl2⁻ is taken as the triplet in every method.", "ωB97M-V": 1.45, "PBE0-D3(BJ)": 1.63, "r²SCAN-D4": 1.85, "B2GP-PLYP-D3(BJ)": 1.45, "CCSD(T)": 1.43}, {"member": "e⁻ + TaHCl3 → TaCl3⁻ + H", "note": "The doublet of TaCl3⁻ lies too close to its quartet to be sure of its spin.", "ωB97M-V": 1.52, "PBE0-D3(BJ)": 1.38, "r²SCAN-D4": 1.52, "B2GP-PLYP-D3(BJ)": 1.54, "CCSD(T)": 1.49}, {"member": "e⁻ + TaHCl4 → TaCl4⁻ + H", "note": "The singlet of TaCl4⁻ lies too close to its triplet to be sure of its spin.", "ωB97M-V": 0.47, "PBE0-D3(BJ)": 0.6, "r²SCAN-D4": 0.79, "B2GP-PLYP-D3(BJ)": 0.7, "CCSD(T)": 0.66}], "agreement": {"margin": 0.05, "all methods": {"on_each_member's_sign": {"agree": 5, "disagree": 0}, "on_each_pair's_order": {"agree": 8, "disagree": 1, "too_close_to_tell": 1}}, "PBE0-D3(BJ) against ωB97M-V": {"on_each_member's_sign": {"agree": 5, "disagree": 0}, "on_each_pair's_order": {"agree": 9, "disagree": 1}, "mean_difference": -0.01, "mean_absolute_difference_as_percent_of_the_mean_size": 12.7, "mean_absolute_difference_in_changes_between_members_as_percent_of_their_mean_size": 32.0}, "r²SCAN-D4 against ωB97M-V": {"on_each_member's_sign": {"agree": 5, "disagree": 0}, "on_each_pair's_order": {"agree": 8, "disagree": 1, "too_close_to_tell": 1}, "mean_difference": 0.164, "mean_absolute_difference_as_percent_of_the_mean_size": 14.9, "mean_absolute_difference_in_changes_between_members_as_percent_of_their_mean_size": 33.1}, "B2GP-PLYP-D3(BJ) against ωB97M-V": {"on_each_member's_sign": {"agree": 5, "disagree": 0}, "on_each_pair's_order": {"agree": 10, "disagree": 0}, "mean_difference": 0.042, "mean_absolute_difference_as_percent_of_the_mean_size": 4.6, "mean_absolute_difference_in_changes_between_members_as_percent_of_their_mean_size": 14.5}, "CCSD(T) against ωB97M-V": {"on_each_member's_sign": {"agree": 5, "disagree": 0}, "on_each_pair's_order": {"agree": 10, "disagree": 0}, "mean_difference": -0.006, "mean_absolute_difference_as_percent_of_the_mean_size": 5.4, "mean_absolute_difference_in_changes_between_members_as_percent_of_their_mean_size": 17.2}}}]}